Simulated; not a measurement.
{"formula": "Mn2Fe(PO4)3", "space_group": "C2/c", "property": "refractive index and optical absorption", "method": {"name": "r²SCAN+U by independent particles, moved to HSE06's gap, without excitons, local fields, phonons or spin–orbit coupling", "program": "dft", "known_error": "We have no test on magnets, and in our tests on 54 other crystals with direct gaps over 1.2 eV, it missed the refractive index measured below the gap by 3% on average."}, "notes": ["The onsets share the error of HSE06's gap. In our tests on 44 magnetic insulators of 3d metals, HSE06 missed the measured gap, mostly an edge of absorption, by 0.7 eV on average, and was usually too wide.", "Coordinates of k are in the reciprocal axes of the conventional cell.", "The remaining notes are on the crystal's structure and ground state.", "In our tests on oxides, the gap in r²SCAN with a U missed measured ones by 0.5 eV on average, and was about as often too wide as too narrow.", "r²SCAN+U can choose the wrong magnetic order, or give one to a crystal that really has none.", "With a U, an order of the d orbitals can distort a crystal far more than it really does."], "caution": "Some of these results are doubtful; see the notes after them.", "values": {"refractive_index_at_long_wavelengths": 1.94, "electronic_permittivity": 3.76, "refractive_index_at_589_nm": 2.14, "refractive_index_at_589_nm_by_polarisation": {"perpendicular to the ab plane": 2.07, "along b": 2.09, "along a": 2.24}, "birefringence_at_long_wavelengths": 0.12, "birefringence_at_589_nm": 0.171, "abbe_number": null, "onset_of_direct_absorption_at_1_per_μm_eV": 2.29, "onset_above_band_gap_eV": 0.2, "onset_of_direct_absorption_at_10_per_μm_eV": 2.71, "direct_absorption_at_589_nm_per_μm": 0, "efficiency_of_an_ideal_solar_cell_0.5_μm_thick_by_direct_absorption_percent": 15.2}, "structure": {"cell": {"a": 14.088, "b": 8.511, "c": 8.644, "beta": 124.43}, "sites": [["Mn", "8f", 0.1054, 0.2452, 0.1446], ["Fe", "4c", 0.25, 0.25, 0], ["P", "4e", 0, 0.5367, 0.25], ["P", "8f", 0.1509, 0.1001, 0.5502], ["O", "8f", 0.0365, 0.145, 0.5158], ["O", "8f", 0.0468, 0.4357, 0.1632], ["O", "8f", 0.1001, 0.3543, 0.8938], ["O", "8f", 0.1658, 0.1481, 0.3992], ["O", "8f", 0.1707, 0.0835, 0.0675], ["O", "8f", 0.24, 0.1677, 0.7512]], "relaxed_in": "r²SCAN+U (U = 1.7 eV on Mn and 2.5 eV on Fe)", "starting_structure": "a calculated one from the Alexandria database"}, "ground_state": {"method": "r²SCAN+U", "program": "dft", "energy_above_hull_meV_per_atom": 76, "magnetic_order": "ferrimagnetic", "kind_of_order_is_decided_in_this_method": false}, "notes_on_the_results": {"notes": ["Every transition is moved up by 1.19 eV, which makes the least direct gap 2.10 eV, as in HSE06. That is also its band gap, to within 0.02 eV.", "The transition across r²SCAN+U's least direct gap, at the zone-boundary point k = (1, 0, 0), is forbidden or nearly so: its Kane energy 2|p|²/m is under 0.01 eV. No transition at that point up to 3.0 eV higher has a mean Kane energy of 1 eV.", "The polarisations' onsets lie close together: their spread, from where one reaches 1 per μm to where all do, is 0.07 eV.", "Up to 9 eV, the mean ε₂, smoothed by 0.1 eV, has peaks of 2.4 at 3.2 eV and 2.6 at 6.3 eV.", "The mean index rises by 0.2148 from 656 to 486 nm, for an Abbe number of 5.3, which doesn't count, since the crystal absorbs at or near those wavelengths.", "Sunlight (AM1.5G) offers 12.7 mA/cm² above the band gap of 2.09 eV, of which a film 500 nm thick on a mirror, with no reflection at its front, absorbs 9.3. With only the radiative loss of a perfect absorber with that gap, a film's efficiency would be 15.2%. That is as uncertain as the absorption near the edge.", "The shift exceeds the gap that it corrects, so the strength of the absorption near the edge is uncertain. Where that absorption is strong, the index is uncertain too, even at long wavelengths. In a magnet one shift for all transitions is crude, and those within an ion's own shell, which colour many such crystals, are missing.", "The remaining notes are on the crystal's structure and ground state.", "The crystal's relaxation began in space group R-3c with 36 atoms in the primitive cell, and didn't keep that symmetry.", "Another structure of this formula, one from the Materials Project in space group Pm, lies 63 meV per atom below the crystal.", "The magnetic order is undecided, since the lowest states are too close to rank with confidence.", "The gap depends on the order: in r²SCAN+U and on the same k-points, another state, with opposed spins and no net moment, has a gap that is 0.19 eV wider."]}, "run_times": {"this_property": ["HSE06 single point with band energies (36 atoms, 16 k-points, bands at 3 k-points, spin-polarised): 2.0 min on 16 vCPUs (Intel Xeon).", "r²SCAN+U single point with independent-particle optics (36 atoms, 108 k-points, 263 bands, k·p interpolation between the k-points, spin-polarised): 2.7 min on 16 vCPUs (AMD EPYC).", "r²SCAN+U single point with independent-particle optics (36 atoms, 108 k-points, 1 k-point for the optics, 75 empty bands, spin-polarised): 2.3 min on 16 vCPUs (AMD EPYC).", "Together these used 1.9 vCPU-hours."]}}